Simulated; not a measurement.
{"formula": "CoSb3", "space_group": "Im-3", "property": "sound speeds, the Debye temperature, and rough estimates of the thermal conductivity", "method": {"name": "Christoffel's equation for sound, starting from the crystal as relaxed in r²SCAN+rVV10", "program": "dft", "run_in": "r²SCAN+rVV10", "by_quantity": ["Debye temperature, longitudinal speed of sound, transverse speed of sound: r²SCAN+rVV10, from the elastic constants"], "in_general": "The elastic constants, from strained cells in the ground state's own method, give the speeds and the Debye temperature. Cahill's model gives the conductivity of a glass, and Slack's formula a rough one for the crystal, with no scattering calculated and the anharmonicity guessed from Poisson's ratio. In our test on 51 measured crystals, with r²SCAN's elastic constants, Slack's was typically off by a factor of 2.6, either way. The ground state's own program gives the stresses. Our own scripts fit the elastic constants to them, and apply the published formulas."}, "values": {"longitudinal_sound_speed_of_a_polycrystal_in_km/s": 4.92, "shear_sound_speed_of_a_polycrystal_in_km/s": 2.96, "Debye_mean_of_the_sound_speeds_in_km/s": 3.26, "highest_sound_speed_in_any_direction_in_km/s": 5.2, "lowest_sound_speed_in_any_direction_in_km/s": 2.75, "acoustic_impedance_of_a_polycrystal_in_MRayl": 37.8, "Debye_temperature_from_the_elastic_constants_in_K": 342, "least_lattice_thermal_conductivity_at_300_K_by_Cahill's_model_in_W/(m_K)": 0.69, "lattice_thermal_conductivity_at_300_K_by_Slack's_formula_in_W/(m_K)": 11.3}, "structure": {"cell": {"a": 9.02}, "sites": [["Co", "8c", 0.25, 0.25, 0.25], ["Sb", "24g", 0, 0.1586, 0.3339]], "relaxed_in": "r²SCAN+rVV10", "starting_structure": "a measured one from the Crystallography Open Database"}, "notes_on_the_results": {"notes": ["Sound, from the elastic constants by the DFT code's r²SCAN+rVV10: in a polycrystal 4.92 km/s lengthwise and 2.96 in shear, from a bulk modulus of 96.0 GPa, a shear modulus of 67.3 GPa and a density of 7.68 g/cm³. Its acoustic impedance is 37.8 MRayl.", "The three waves' speeds in km/s are 5.20, 2.75 and 2.75 along a. Over all directions they range from 2.75 to 5.20.", "Debye temperature: 342 K, from a mean speed of 3.26 km/s, which is over the single crystal's directions and weights the slowest waves most.", "Cahill's model gives 0.69 W/(m K) at 300 K for the conductivity that its lattice would have as a glass, which is roughly the least that it could have.", "Slack's formula gives 11 W/(m K) at 300 K, for 16 atoms in the primitive cell and a Grüneisen parameter of 1.35, which is only guessed from Poisson's ratio, 0.22. No scattering of phonons was calculated."]}, "run_times": {"this_calculation": ["r²SCAN+rVV10 relaxation in a fixed cell for the elastic constants, 2 runs (16 atoms, 9×9×9 k-mesh, 4 steps): 5.7 to 6.0 min each on 16 vCPUs (Intel Xeon)."]}}